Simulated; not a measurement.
{"property": "how strain changes a point defect's energies", "host": "hcp Ru", "formula": "Ru", "defect": "Re on a site of Ru", "symbol": "Re_Ru", "method": "Plane-wave PAW DFT, in a supercell of 96 sites with 6×6×6 k-points, Methfessel–Paxton smearing of 0.2 eV and the defect's own symmetry, at 0 K and without vibrations, dispersion or spin–orbit coupling. It started on that site and was rattled and relaxed, and no other site was searched. PBEsol relaxed the atoms to 0.005 eV/Å without strain, and to 0.01 at each strain of the series. r²SCAN and RPBE each moved the atoms again, without strain. Each method has its own lattice and elastic constants, and its cutoff's middle is 390 eV in PBEsol, 450 eV in r²SCAN and 390 eV in RPBE. Each relaxed cell was searched for lower electronic states of that symmetry. A strained one starts from the unstrained structure and magnetic order, so another form may come lower under strain. Dipoles come from the stress less the perfect supercell's, averaged over the defect's own symmetry.", "known_error": "On about 4×4×4 k-points the main method (PBEsol, or RPBE in Fe, Co and Ni) missed 63 measured volumes of solutes and vacancies in elemental metals by just over 25% of their mean size on average, with every clear sign right, which narrowly fails a mark that was set beforehand. It was worst in iron and for both vacancies that were checked, whose contractions came out about twice the measured ones. No compound was checked. The series' departures from straight lines depend on the k-mesh, and are unsure.", "definitions": "Strain and stress are positive in tension. The conventional cell's a lies along x and its b in the plane of x and y, and tensors are listed as xx, yy, zz, yz, xz and xy. The elastic dipole is minus the formation energy's slope in the strain, with the atoms' chemical potentials fixed. The relaxation volume is that energy's slope in the pressure, where 1 Å³ is 6.24 meV/GPa. It's the crystal's change of volume at a fixed number of sites. An atom's listed neighbours are only its nearest, and may leave out bonds that are over about a tenth longer. Under biaxial strain the crystal is a film on the named plane with a free face, and under uniaxial stress a bar along the named direction with free sides, both by linear elasticity.", "notes": ["In this host the slopes under biaxial strain or uniaxial stress may depend on the k-mesh. In three of eight repeats on a finer k-mesh in non-cubic metals, a single defect's slope under biaxial strain or uniaxial stress moved by 12 to 17%, while its volume held."], "host_crystal": {"space_group": "P6_3/mmc", "a_b_c_Å": {"PBEsol": [2.691, 2.691, 4.247], "r²SCAN": [2.704, 2.704, 4.262], "RPBE": [2.734, 2.734, 4.312]}, "volume_per_atom_Å3": {"PBEsol": 13.32, "r²SCAN": 13.49, "RPBE": 13.96}, "bulk_modulus_GPa": {"PBEsol": 347, "r²SCAN": 338, "RPBE": 296}, "elastic_constants_in_PBEsol_GPa": {"C11": 630, "C12": 203, "C13": 189, "C33": 711, "C44": 209, "C66": 214}}, "structure_in_PBEsol": {"point_group_within_0.04_Å": "-6m2", "in_words": "One Re has 12 Ru at 2.63 to 2.70 Å, and lies on a site of Ru, which in the perfect crystal has 12 neighbours at a mean 2.66 Å.", "nearest_atoms_Å": ["Re 0.00 0.00 0.00", "Ru 1.35 -0.78 2.12", "Ru 1.35 -0.78 -2.12", "Ru 0.00 1.56 2.12", "Ru -1.35 -0.78 2.12", "Ru 0.00 1.56 -2.12", "Ru -1.35 -0.78 -2.12", "Ru -1.35 2.33 0.00", "Ru -2.70 0.01 0.00", "Ru 1.34 -2.34 0.00", "Ru 2.70 0.01 0.00", "Ru -1.34 -2.34 0.00", "Ru 1.35 2.33 0.00"]}, "Bader_charges_and_volumes_in_PBEsol": "Re +0.34 e and 13.7 Å³", "elastic_dipole_eV": {"PBEsol": [2.4, 2.4, 2.8, 0.0, 0.0, 0.0], "r²SCAN": [2.2, 2.2, 2.7, 0.0, 0.0, 0.0], "RPBE": [1.8, 1.8, 2.2, 0.0, 0.0, 0.0]}, "relaxation_volume_Å3": {"PBEsol": 1.2, "r²SCAN": 1.1, "RPBE": 1.0}, "slopes_of_the_formation_energy": {"meV_per_%_of_biaxial_strain": {"(0 0 1)": {"PBEsol": -32, "r²SCAN": -30, "RPBE": -25}}, "meV_per_%_of_strain_under_uniaxial_stress": {"[1 0 0]": {"PBEsol": -12, "r²SCAN": -11, "RPBE": -9}}}, "agreement_of_the_methods": "Each of the defect's volumes and slopes has 3 methods. Of the 3 that aren't close to zero, they agree on every sign, and their range is a median 23% of the largest size.", "series_in_PBEsol": {"hydrostatic_pressure": {"volume_change_%": [-1.5, 0.0, 1.5], "pressure_GPa": [5.41, 0.0, -5.01], "defect": {"change_in_formation_energy_meV": [39, 0, -36], "mean_distance_from_Re_to_its_12_nearest_Ru_Å": [2.652, 2.664, 2.677]}}, "biaxial_strain_on_(0 0 1)": {"strain_%": [-2.0, -1.0, 0.0, 1.0, 2.0], "stress_GPa": [-16.55, -7.79, 0.0, 6.87, 12.88], "volume_change_per_unit_strain": 1.47, "defect": {"change_in_formation_energy_meV": [78, 36, 0, -30, -56], "mean_distance_from_Re_to_its_12_nearest_Ru_Å": [2.638, 2.651, 2.664, 2.677, 2.691]}}, "uniaxial_stress_along_[1 0 0]": {"strain_%": [-1.0, 0.0, 1.0], "stress_GPa": [-5.65, 0.0, 5.15], "volume_change_per_unit_strain": 0.54, "defect": {"change_in_formation_energy_meV": [13, 0, -11], "mean_distance_from_Re_to_its_12_nearest_Ru_Å": [2.66, 2.664, 2.669]}}}, "run_times": ["PBEsol relaxation, in the DFT code (96 atoms): 45 s on 32 vCPUs (AMD EPYC).", "PBEsol relaxation and search for lower states of the perfect supercell, in the DFT code (96 atoms): 78 s on 32 vCPUs (AMD EPYC).", "PBEsol relaxation and search for lower states, in the DFT code (96 atoms): 253 s on 32 vCPUs (AMD EPYC).", "PBEsol relaxations and searches for lower states under strain of the perfect supercell, in the DFT code, 3 runs (96 atoms): 152 to 347 s each on 32 vCPUs (AMD EPYC).", "PBEsol relaxations and searches for lower states under strain, in the DFT code, 3 runs (96 atoms): 993 to 1,559 s each on 32 vCPUs (AMD EPYC, Intel Xeon).", "r²SCAN relaxation and search for lower states of the perfect supercell, in the DFT code (96 atoms): 107 s on 32 vCPUs (AMD EPYC).", "r²SCAN relaxation and search for lower states, in the DFT code (96 atoms): 666 s on 32 vCPUs (AMD EPYC).", "RPBE relaxation and search for lower states of the perfect supercell, in the DFT code (96 atoms): 71 s on 32 vCPUs (AMD EPYC).", "RPBE relaxation and search for lower states, in the DFT code (96 atoms): 402 s on 32 vCPUs (AMD EPYC)."]}